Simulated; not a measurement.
{"material": "P6₃/mmc La(0001) on I4/mmm MoSi₂(001)", "family": "joints between two conductors", "design": {"substrate": "MoSi2", "film": "La", "fit": 1}, "method": "One abrupt interface between two stoichiometric slabs in vacuum, at 0 K, with the film strained to the substrate. Each crystal was relaxed beforehand in r²SCAN+rVV10 in VASP. The learned potential PET-MAD ranked its faces and endings, and with D3 chose the arrangement, and but for a ferromagnet set the film's thinning and inner displacements and each slab's far face, which DFT holds as they are. r²SCAN+rVV10 in our DFT code (PAW, 480 eV, dipole correction) relaxed up to 6 Å on each side of the interface, and the same atoms of each slab alone, for up to three pairs of endings. The values are those of the pair with the highest work of separation less what its two cuts cost in the potential.", "check_against_measurements": {"summary": "The works were compared with published values for 30 pairs. The 6 pairs of solid elements, whose values rest on estimated surface energies, were 0.27 J/m² off (root mean square), but the 24 of a metal on a carbide, nitride or boride, mostly measured as liquid drops and then raised by 28% (the median by which the solid metals' calculated surface energies exceed their liquids' measured surface tensions), were 1.3 J/m² too high on average, and their differences hardly beat predicting none (1.15 against 1.26 J/m²). The work functions of 41 faces, nearly all of elements, were 0.31 eV off, and 0.11 eV too low on average. Works between other compounds, and the distance, are unchecked. About a fifth of the library was added after this comparison: most of its magnets, ordered alloys and semimetals, every crystal of over 24 atoms, and those with Pr, Nd or a noble gas.", "properties": {"work of separation": {"bar": "missed, with an error in a change of 1.18 J/m², against a bar of 0.45 and 1.44 for predicting no change", "least_change_taken_as_resolved": "1.45 J/m²"}, "contact potential": {"bar": "missed, with an error in a change of 0.41 eV, against a bar of 0.30 and 0.82 for predicting no change", "least_change_taken_as_resolved": "0.45 eV"}}}, "warnings": ["Nothing tests whether the two crystals would react, or whether this interface could be grown. Other faces, endings or oxygen contents can give very different values."], "caution": "Some of these results are doubtful; see the notes after them.", "substrate": {"formula": "MoSi2", "space_group": "I4/mmm", "lattice_lengths_A": [3.198, 3.198, 7.817], "face": "(001)", "cells_in_the_ending": 1, "outer_planes_before_relaxing": "Si, Mo at 1.3 Å, Si at 2.6 Å", "bare_work_function_eV": 4.6}, "film": {"formula": "La", "space_group": "P6_3/mmc", "lattice_lengths_A": [3.75, 3.75, 11.956], "face": "(0001)", "cells_in_the_ending": 1, "outer_planes_before_relaxing": "La, La at 3.0 Å", "bare_work_function_eV": 3.39}, "fit": "5 cells of La(0001) on 6 of MoSi₂(001), with [1-100] along [100], in 61.4 Å² and 74 atoms; the film is strained by +2.3% and −1.5% in the plane and −0.5% along its normal", "values": {"work_of_separation_J_per_m2": 3.35, "shortest_distance_across_A": 2.92, "contact_potential_eV": -1.21}, "standard_errors": {}, "definitions": {"work_of_separation_J_per_m2": "The energy to part the interface into two relaxed slabs, with the film still strained.", "shortest_distance_across_A": "The shortest distance between an atom of the substrate and one of the film.", "contact_potential_eV": "The film's work function less the substrate's, on the bare faces that join."}, "search": ["the learned potential PET-MAD, with D3's dispersion, relaxed 32 placings, and has a work of separation of 3.19 J/m² for this one", "MoSi₂ ends, before relaxing and in one cell of its face, in Si, Mo at 1.3 Å, Si at 2.6 Å", "La ends, before relaxing and in one cell of its face, in La, La at 3.0 Å"], "other_endings": [], "bonding": "shortest distance across 2.92 Å (La–Si, the film's atom first); contacts within 1.17 times their covalent radii and 0.7 Å of both atoms' shortest: La–Si 29.3 per nm² at 2.92–3.58 Å, La–Mo 3.3 per nm² at 3.47 Å", "structure": {"cell_A": [[-6.396, 0.0, 0.0], [-3.198, -9.594, 0.0], [0.0, 0.0, 34.56]], "symbols": "Si Mo Si Si Mo Si Si Mo Si Si Mo Si Si Mo Si Si Mo Si Si Mo Si Si Mo Si Si Mo Si Si Mo Si Si Mo Si Si Mo Si Si Mo Si Si Mo Si Si Mo Si Si Mo Si Si Mo Si Si Mo Si La La La La La La La La La La La La La La La La La La La La", "substrate_atoms": 54, "positions_from_the_learned_potential_A": [[-4.79, -4.8, 6.74], [-6.4, -6.4, 7.98], [-4.8, -4.8, 9.24], [-3.2, -3.2, 10.54], [-4.8, -4.8, 11.81], [-6.4, -6.39, 13.09], [-4.8, -4.79, 14.4], [-6.4, -6.36, 15.6], [-4.67, -4.86, 16.93], [-4.79, -1.6, 6.74], [-6.4, -3.2, 7.98], [-4.8, -1.6, 9.24], [-6.4, -9.59, 10.54], [-4.8, -1.6, 11.81], [-6.4, -3.19, 13.11], [-4.82, -1.6, 14.44], [-6.4, -3.2, 15.76], [-4.65, -1.6, 16.97], [-7.99, -4.8, 6.74], [-3.2, -6.4, 7.98], [-7.99, -4.8, 9.24], [-6.4, -3.2, 10.54], [-1.6, -4.8, 11.81], [-3.2, -6.4, 13.09], [-7.99, -4.79, 14.4], [-3.2, -6.43, 15.6], [-1.73, -4.87, 16.92], [-1.6, -1.6, 6.74], [-3.2, -3.2, 7.98], [-1.6, -1.6, 9.24], [-3.2, -9.59, 10.54], [-1.6, -1.6, 11.81], [-3.2, -3.19, 13.11], [-1.57, -1.6, 14.44], [-3.2, -3.22, 15.63], [-1.74, -1.6, 16.96], [-4.79, -8.0, 6.74], [-3.2, -0.0, 7.98], [-4.8, -8.0, 9.24], [-3.2, -6.4, 10.54], [-4.8, -7.99, 11.81], [-3.2, -0.0, 13.11], [-4.79, -8.01, 14.4], [-6.4, -9.57, 15.63], [-4.92, -7.93, 16.92], [-7.99, -8.0, 6.74], [-6.4, -0.0, 7.98], [-7.99, -8.0, 9.24], [-6.4, -6.4, 10.54], [-7.99, -7.99, 11.81], [-6.4, -0.0, 13.11], [-8.0, -8.01, 14.4], [-3.2, -9.59, 15.76], [-7.86, -7.92, 16.93], [-6.38, -3.46, 27.82], [-4.26, -3.46, 25.06], [-6.3, -3.52, 22.08], [-6.4, -1.61, 19.42], [-3.19, -5.37, 27.82], [-7.46, -5.38, 25.06], [-3.1, -5.44, 22.28], [-3.19, -3.38, 19.16], [-3.19, -9.21, 27.82], [-7.46, -9.21, 25.06], [-3.1, -9.27, 22.11], [-3.2, -7.04, 19.14], [-6.38, -7.29, 27.82], [-4.26, -7.3, 25.06], [-6.29, -7.36, 22.29], [-6.4, -5.76, 19.14], [-3.19, -1.54, 27.82], [-1.06, -1.54, 25.06], [-3.11, -1.61, 22.0], [-6.39, -9.42, 19.16]], "relaxed_positions_A": [[-4.79, -4.8, 6.74], [-6.4, -6.4, 7.98], [-4.8, -4.8, 9.24], [-3.2, -3.2, 10.54], [-4.8, -4.8, 11.81], [-6.4, -6.4, 13.12], [-4.81, -4.79, 14.43], [-6.4, -6.37, 15.67], [-4.69, -4.84, 16.98], [-4.79, -1.6, 6.74], [-6.4, -3.2, 7.98], [-4.8, -1.6, 9.24], [-6.4, -9.59, 10.54], [-4.8, -1.6, 11.81], [-6.4, -3.19, 13.14], [-4.82, -1.6, 14.47], [-6.4, -3.2, 15.82], [-4.64, -1.6, 17.02], [-7.99, -4.8, 6.74], [-3.2, -6.4, 7.98], [-7.99, -4.8, 9.24], [-6.4, -3.2, 10.54], [-1.6, -4.8, 11.81], [-3.2, -6.39, 13.11], [-7.99, -4.79, 14.43], [-3.2, -6.42, 15.66], [-1.7, -4.86, 16.98], [-1.6, -1.6, 6.74], [-3.2, -3.2, 7.98], [-1.6, -1.6, 9.24], [-3.2, -9.59, 10.54], [-1.6, -1.6, 11.81], [-3.2, -3.19, 13.12], [-1.57, -1.6, 14.47], [-3.2, -3.22, 15.66], [-1.76, -1.6, 17.02], [-4.79, -8.0, 6.74], [-3.2, -0.0, 7.98], [-4.8, -8.0, 9.24], [-3.2, -6.4, 10.54], [-4.8, -7.99, 11.81], [-3.2, -0.01, 13.12], [-4.79, -8.01, 14.43], [-6.39, -9.57, 15.66], [-4.88, -7.94, 16.97], [-7.99, -8.0, 6.74], [-6.4, -0.0, 7.98], [-7.99, -8.0, 9.24], [-6.4, -6.4, 10.54], [-7.99, -7.99, 11.81], [-6.4, -0.0, 13.14], [-8.0, -8.0, 14.43], [-3.2, -9.59, 15.81], [-7.91, -7.94, 16.97], [-6.42, -3.47, 28.22], [-4.3, -3.47, 25.45], [-6.25, -3.71, 22.36], [-6.4, -1.59, 19.43], [-3.22, -5.39, 28.22], [-7.49, -5.39, 25.45], [-3.1, -5.3, 22.37], [-3.16, -3.42, 19.12], [-3.22, -9.22, 28.22], [-7.49, -9.23, 25.45], [-3.06, -9.12, 22.36], [-3.19, -7.13, 19.22], [-6.42, -7.3, 28.22], [-4.3, -7.31, 25.45], [-6.33, -7.54, 22.35], [-6.39, -5.62, 19.23], [-3.22, -1.55, 28.22], [-1.1, -1.55, 25.45], [-3.15, -1.61, 22.49], [-6.39, -9.34, 19.11]], "largest_force_eV_per_A": 0.064}, "notes_on_the_results": {"warnings": ["The interface has rearranged, moving an atom of La in La by 3.0 Å. The work includes that, and another search could end elsewhere."]}, "run_times": ["structure search with the learned potential PET-MAD and D3 (74 atoms): 158 s on 16 vCPUs (AMD EPYC).", "r²SCAN+rVV10 relaxation of a slab in our DFT code (74 atoms): 698 s on 16 vCPUs (AMD EPYC).", "r²SCAN+rVV10 single point of a slab in our DFT code, 2 runs (20 to 74 atoms): 69 to 358 s each on 16 vCPUs (AMD EPYC).", "r²SCAN+rVV10 relaxation of a slab in our DFT code (54 atoms): 52 s on 16 vCPUs (AMD EPYC).", "r²SCAN+rVV10 single point of a slab in our DFT code (54 atoms): 54 s on 16 vCPUs (Intel Xeon).", "r²SCAN+rVV10 relaxation of a slab in our DFT code (20 atoms): 122 s on 16 vCPUs (AMD EPYC)."]}